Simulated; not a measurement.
{"formula": "MnPd", "space_group": "P4/mmm", "property": "relaxed structure and ground state", "method": {"name": "r²SCAN0", "program": "dft", "in_general": "The crystal is relaxed with density functional theory in a plane-wave PAW code, using r²SCAN0, a hybrid of r²SCAN with a quarter of exact exchange, with spin. DFT starts from a learned potential's guess (PET-MAD or PET-OMat) where that lies near the starting structure, and from the starting structure too where the guess goes far. A few collinear magnetic orders are tried wherever a moment survives, and the relaxation keeps the starting symmetry unless such an order lowers it. All this is at 0 K, for perfectly ordered crystals, without zero-point energy, spin–orbit coupling, a Hubbard U or long-range dispersion forces. Here r²SCAN relaxes each crystal first and searches its magnetic orders. r²SCAN0 then relaxes it again on a coarser k-mesh, and its energy is corrected to the usual mesh by the change that r²SCAN shows between the two. In HSE06, where we tested it, that leaves an error of about 2 meV per atom in an insulator, and up to 20 in a metal. Where both functionals give a crystal no moments and a gap of over 0.15 eV, and r²SCAN shows that the coarser mesh displaces its structure, that is corrected in the same way.", "caveats": ["In a magnetic alloy or element, r²SCAN0 has several states of the d orbitals, and one of lower symmetry may lie below this one. In our tests in HSE06 one did in four of eight such metals, by 0.04 to 0.21 eV per atom. Opposed spins can themselves lower the symmetry and reach such a state, so the difference between the two orders may be off by as much."]}, "notes": ["In a magnetic alloy or element, r²SCAN0 has several states of the d orbitals, and one of lower symmetry may lie below this one. In our tests in HSE06 one did in four of eight such metals, by 0.04 to 0.21 eV per atom. Opposed spins can themselves lower the symmetry and reach such a state, so the difference between the two orders may be off by as much.", "r²SCAN0 began from r²SCAN's result, and ran on a coarser k-mesh. Its energy is corrected to the usual mesh by the change that r²SCAN shows between the two, which in a metal leaves it uncertain by 5 to 20 meV per atom."], "structure": {"cell": {"a": 2.926, "c": 3.553}, "sites": [["Mn", "1a", 0, 0, 0], ["Pd", "1d", 0.5, 0.5, 0.5]], "relaxed_in": "r²SCAN0", "starting_structure": "a calculated one from the Materials Project", "before_relaxation": {"space_group": "Pm-3m", "cell": {"a": 3.11}, "sites": [["Mn", "1a", 0, 0, 0], ["Pd", "1b", 0.5, 0.5, 0.5]]}}, "values": {"volume_Å3_per_atom": 15.21, "density_g_per_cm3": 8.81, "formation_energy_eV_per_atom": -0.746, "band_gap_eV": 0.0, "magnetic_order": "antiferromagnetic", "net_spin_moment_μB_per_formula_unit": 0.0, "largest_atomic_spin_moment_μB": 4.47}, "measured": ["Measured at an unlisted temperature: a = 2.877 Å and c = 3.585 Å (Philosophical Magazine, Serie 8 16, 1063, 1967; COD 1522067). The relaxed volume is 2.5% larger."], "notes_on_the_results": {"notes": ["Relaxed MnPd: space group P4/mmm, 2 atoms in the primitive cell, 15.21 Å³ per atom, 8.81 g/cm³", "The crystal began in space group Pm-3m with 2 atoms in the primitive cell, and lost some of that symmetry.", "Neighbours: Mn has 8 Pd at 2.73 Å and 4 Mn at 2.93 Å [cuboctahedron]. Pd has 8 Mn at 2.73 Å and 4 Pd at 2.93 Å [cuboctahedron].", "Formation energy: −0.746 eV per atom, from antiferromagnetic δ-Mn (space group Im-3m, not its usual form) and fcc Pd (space group Fm-3m, ferromagnetic in the lowest state that our search found in r²SCAN0, unlike the real metal).", "Magnetism: antiferromagnetic, with no net moment. Spins are opposed in all of the Mn–Mn pairs at 2.93 Å and in none at 3.55 Å. The spins form alternating (110) layers, 2.1 Å apart. The moments within atomic spheres, whose radii are about 0.4 of each atom's shortest bond and so grow with it, are Mn ±4.47 μB. r²SCAN searched the magnetic orders from six collinear starts, and its best with opposed spins was then relaxed in r²SCAN0, as were parallel spins. In r²SCAN0 it lies 135 meV per Mn below them, give or take 40 on these k-meshes. In r²SCAN itself, the best order with opposed spins lies 170 meV per Mn below parallel spins.", "r²SCAN had relaxed the crystal to 14.69 Å³ per atom.", "Band gap (r²SCAN0): none, so it is a metal."]}, "run_times": {"this_calculation": ["r²SCAN single point, 12 runs (spin-polarised): from 2 s (2 atoms, 500 k-points) to 59 s (8 atoms, 512 k-points, light settings) on 4 vCPUs, summing to 4.6 min.", "r²SCAN relaxation, 4 runs (spin-polarised): from 16 s (4 atoms, 640 k-points, 3 steps) to 65 s (2 atoms, 6,750 k-points, 4 steps) on 4 vCPUs (Intel Xeon), summing to 3.0 min.", "r²SCAN relaxation, 2 runs (4 atoms, spin-polarised, 4 steps): 11 s (15×15×15 k-mesh) and 22 s (3,528 k-points) on 16 vCPUs (Intel Xeon).", "r²SCAN0 single point, 4 runs (spin-polarised): from 3.0 min to 7.2 min (both of those: 4 atoms, 1,024 k-points) on 16 vCPUs, summing to 18 min.", "r²SCAN0 relaxation, 2 runs (spin-polarised): 4.1 min (2 atoms, 2,048 k-points, 4 steps) and 11 min (4 atoms, 1,024 k-points, 5 steps) on 16 vCPUs (AMD EPYC).", "Together these used 9.5 vCPU-hours."]}}